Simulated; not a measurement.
{"formula": "Na3BrCl2", "space_group": "P-3m1", "property": "orbital make-up of the electronic states", "method": {"name": "r²SCAN, with Löwdin's projections of the states", "program": "our DFT code", "known_error": "In our tests on 61 crystals, our DFT code and VASP agreed within 0.05 eV on a centre and 1 point on a share nine times in ten, but another choice of orbitals often changes a share by 10 to 60% of itself, and typically moves a centre by 0.1 eV, or by 0.3 for an early metal's d and 0.7 for a metal's p."}, "notes": ["Our DFT code projects the states on free atoms' orbitals, made orthogonal by Löwdin's method, and our own script averages over energy, so counts and shares are approximate.", "A shell's centre is the mean energy of the middle 80% of its filled states, over all its element's atoms, and its marks are the means around their 10% and 90% points. Its count includes its share of the bonds, so a formally empty shell has one too.", "Energies are from the valence-band top, and states are counted down to −17 eV. A shell may have gaps between its marks, so its centre is a mean and needn't be a level. Weight in a distant band can pull a mark far out, and the centre too.", "The shares of the highest filled and the lowest empty state are means over any states that are degenerate with them. Those within 0.3 eV can differ, since a flatter band nearby can outweigh that state.", "These states are calculated without spin–orbit coupling, which would split Br 4p.", "The remaining notes are on the crystal's structure and ground state.", "The gap of a halide in r²SCAN is typically 25 to 35% too narrow, by our tests."], "caution": "Some of these results are doubtful; see the notes after them.", "structure": {"cell": {"a": 4.047, "c": 9.911}, "sites": [["Na", "1a", 0, 0, 0], ["Na", "2d", "1/3", "2/3", 0.3216], ["Br", "1b", 0, 0, 0.5], ["Cl", "2d", "1/3", "2/3", 0.8393]], "relaxed_in": "r²SCAN", "starting_structure": "a calculated one from the Materials Project"}, "values": {"filled_shells": {"Br 4p": {"electrons_per_atom": 5.7, "centre_eV": -0.9, "lower_mark_eV": -1.9, "upper_mark_eV": -0.3}, "Cl 3p": {"electrons_per_atom": 5.8, "centre_eV": -1.59, "lower_mark_eV": -2.3, "upper_mark_eV": -1.0}}, "shares_within_0.3_eV_of_the_valence_band_top_percent": {"Br 4p": 98, "Cl 3p": 2, "the rest": 1}, "shares_within_0.3_eV_of_the_conduction_band_bottom_percent": {"Cl 3p": 1, "Br 4p": 1, "the rest": 98}, "shares_of_the_highest_filled_state_percent": {"Br 4p": 99, "Cl 3p": 1}, "shares_of_the_lowest_empty_state_percent": {"the rest": 100}}, "ground_state": {"method": "r²SCAN", "program": "our DFT code", "energy_above_hull_meV_per_atom": 6, "magnetic_order": "none"}, "notes_on_the_results": {"notes": ["The rest of the states lies in shells that aren't named, such as most elements' outer s, or in no orbital, as between the atoms. At the conduction-band bottom it is so large that the named shells are a poor description. Most metals' empty p shells aren't projected on, so their neighbours' counts and shares take in part of that weight.", "The remaining notes are on the crystal's structure and ground state.", "Learned potentials relaxed some other structures of this formula and put them higher, and DFT didn't calculate them, so one may still be lower."]}, "run_times": {"this_property": ["Our DFT code, r²SCAN single point with density of states (6 atoms, 147 k-points, 1,536-point k-mesh for the density of states): 14 s on 4 vCPUs (Intel Xeon)."]}}